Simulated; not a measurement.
{"series": "A molecule parts over two of the surface's atoms (the etchant: X₂; the proton's relay: none; the surface: bare InAs(110); the earlier steps: 1 × X₂ on one In; the atoms to which its halves are drawn: In and As)", "what_changes": "the halogen X", "about": "These values are gathered from the members' own records, and the series may have further members that aren't given here. A pair of members is compared in the methods that have both. The methods disagree on it if two put it in opposite orders, each by more than any stated margin, and it's otherwise too close to tell if one is within that margin. Signs are counted likewise. A percentage is null where the mean size is within the margin. Agreement between methods doesn't show that they're right.", "quantities": [{"quantity": "the adsorption energy, in eV", "methods_and_checks": ["Plane-wave PAW DFT on slabs in the DFT code, with no zero-point terms. A learned potential proposed the structures, r²SCAN+rVV10 converged them, and any other method is a single point on those. This sort of step hasn't been checked against measurements. Where 17 saddles from the same search were set against experiments, mostly for small molecules on silicon and metals, r²SCAN+rVV10's energy from the gas was off by 0.38 eV on average (70% of their mean size), and too low in 16. RPBE has no dispersion term, so can put a state that dispersion binds, as it does a large adsorbed molecule, far too high. The methods' agreement is therefore also counted without it."], "members": [{"member": "F", "note": "Its own record lists a doubt. Its path starts with one bond already parted, for which no saddle was located. On its path the gas has already split at other atoms by the path's start, at -5.74 eV in r²SCAN+rVV10, and the way on to the named cation is uphill. In its path's product the new halogen lies nearer to a second cation, In53.", "r²SCAN+rVV10": -0.23, "HSE06-D3(BJ)": -0.01, "rev-vdW-DF2": -0.21, "RPBE": -0.01}, {"member": "Cl", "note": "Its own record lists a doubt. Its path starts with one bond already parted, for which no saddle was located. On its path the gas has already split at other atoms by the path's start, at -2.74 eV in r²SCAN+rVV10, and the way on to the named cation is uphill. In its path's product the new halogen also bridges to a second cation, In50. The gas is whole there, but already has a chemical bond to the surface.", "HSE06-D3(BJ)": -0.62, "rev-vdW-DF2": -0.73, "RPBE": -0.03, "ωB97M-V": -0.33}, {"member": "Br", "note": "Its own record lists a doubt. Its path starts with one bond already parted, for which no saddle was located. On its path the gas has already split at other atoms by the path's start, at -2.55 eV in r²SCAN+rVV10, and the way on to the named cation is uphill. In its path's product the new halogen also bridges to a second cation, In53. The gas is whole there, but already has a chemical bond to the surface.", "HSE06-D3(BJ)": -1.03, "rev-vdW-DF2": -0.96, "RPBE": -0.21, "ωB97M-V": -0.66}]}, {"quantity": "the reaction energy, in eV", "methods_and_checks": ["Plane-wave PAW DFT on slabs in the DFT code, with no zero-point terms. A learned potential proposed the structures, r²SCAN+rVV10 converged them, and any other method is a single point on those. This sort of step hasn't been checked against measurements. Where 17 saddles from the same search were set against experiments, mostly for small molecules on silicon and metals, r²SCAN+rVV10's energy from the gas was off by 0.38 eV on average (70% of their mean size), and too low in 16. RPBE has no dispersion term, so can put a state that dispersion binds, as it does a large adsorbed molecule, far too high. The methods' agreement is therefore also counted without it."], "members": [{"member": "F", "note": "Its own record lists a doubt. On its path the gas has already split at other atoms by the path's start, at -5.74 eV in r²SCAN+rVV10, and the way on to the named cation is uphill. In its path's product the new halogen lies nearer to a second cation, In53. Its path ends as *InF–F + F (on 1 As), where F63 is shared with In53.", "r²SCAN+rVV10": -5.62, "HSE06-D3(BJ)": -5.4, "rev-vdW-DF2": -5.36, "RPBE": -4.91, "ωB97M-V": -5.6}, {"member": "Cl", "note": "Its own record lists a doubt. On its path the gas has already split at other atoms by the path's start, at -2.74 eV in r²SCAN+rVV10, and the way on to the named cation is uphill. Its path ends as *InCl–Cl + Cl (on 1 As), where Cl63 is shared with In50. It's to the lowest product found, which is at another bond or site than the path. The path's own is -2.48 eV in r²SCAN+rVV10. The lowest product also has In52–Cl62 and In53–Cl61 formed, and In49–As55 parted, which its energy includes.", "r²SCAN+rVV10": -2.71, "HSE06-D3(BJ)": -2.62, "rev-vdW-DF2": -2.54, "RPBE": -1.72, "ωB97M-V": -2.63}, {"member": "Br", "note": "Other bonds changed too, so its value isn't this step's. On its path the gas has already split at other atoms by the path's start, at -2.55 eV in r²SCAN+rVV10, and the way on to the named cation is uphill. In its path's product the new halogen also bridges to a second cation, In53."}], "agreement": {"margin": 0.03, "all methods but RPBE": {"on_each_member's_sign": {"agree": 2, "disagree": 0}, "on_each_pair's_order": {"agree": 1, "disagree": 0}}, "all methods": {"on_each_member's_sign": {"agree": 2, "disagree": 0}, "on_each_pair's_order": {"agree": 1, "disagree": 0}}, "HSE06-D3(BJ) against r²SCAN+rVV10": {"on_each_member's_sign": {"agree": 2, "disagree": 0}, "on_each_pair's_order": {"agree": 1, "disagree": 0}, "mean_difference": 0.155, "mean_absolute_difference_as_percent_of_the_mean_size": 3.7, "mean_absolute_difference_in_changes_between_members_as_percent_of_their_mean_size": 4.5}, "rev-vdW-DF2 against r²SCAN+rVV10": {"on_each_member's_sign": {"agree": 2, "disagree": 0}, "on_each_pair's_order": {"agree": 1, "disagree": 0}, "mean_difference": 0.215, "mean_absolute_difference_as_percent_of_the_mean_size": 5.2, "mean_absolute_difference_in_changes_between_members_as_percent_of_their_mean_size": 3.1}, "ωB97M-V against r²SCAN+rVV10": {"on_each_member's_sign": {"agree": 2, "disagree": 0}, "on_each_pair's_order": {"agree": 1, "disagree": 0}, "mean_difference": 0.05, "mean_absolute_difference_as_percent_of_the_mean_size": 1.2, "mean_absolute_difference_in_changes_between_members_as_percent_of_their_mean_size": 2.1}, "RPBE against r²SCAN+rVV10": {"on_each_member's_sign": {"agree": 2, "disagree": 0}, "on_each_pair's_order": {"agree": 1, "disagree": 0}, "mean_difference": 0.85, "mean_absolute_difference_as_percent_of_the_mean_size": 20.4, "mean_absolute_difference_in_changes_between_members_as_percent_of_their_mean_size": 9.6}}}]}